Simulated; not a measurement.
{"formula": "SiC", "space_group": "F-43m", "property": "a dopant's or impurity's charge states, levels and formation energy", "of": {"defect": "Ga on C's site"}, "series": ["Guests on C's site in SiC (F-43m)", "Ga on C's site in different crystals"], "results": {"r²SCAN": {"method": {"name": "r²SCAN supercell at one k-point, searched from several starting structures in PBEsol, corrected for its size, and set against HSE06's band edges, with the energies of the states that are stable or nearly so from a larger supercell of 144 atoms", "program": "VASP 6.6.1 for the supercells and the alignment of the band edges, and our DFT code for the host's permittivities, gap in HSE06 and competing phases, with our own scripts for the search, the relaxations and the size correction", "known_error": "As it's run here, 23 levels of single acceptors were 0.20 eV from measured ones on average, or 48% of their mean depth, and mostly too deep. It gave no value for 1 more, which may be the harder ones. The tests of the method as it's run here weren't blind: the calculation, and our rules for which values count, were refined after results on those cases had been seen, though nothing was fitted to them. With earlier builds and no larger supercell, a blind test missed our pass mark on 15 acceptors, whose depths were 0.20 eV from measured ones on average (75% of the mean depth), and mostly too large. Formation energies were checked only for 8 interstitial 3d metals in Si, and were 0.43 eV (16%) from measured ones on average, and mostly too low.", "formation_energies": "They are VASP's, all lowered by 0.03 eV, which is our DFT code's difference from it on single points at a charge of +1, each with its own elements. That is because VASP's PAW files here are lighter."}, "values": {"host_band_gap_in_HSE06_eV": 2.23, "stable_charges": [3, 2, 1, 0, -1], "transition_levels": [{"charges": "+3/+2", "above_valence_band_eV": 0.13, "below_conduction_band_eV": 2.1}, {"charges": "+2/+1", "above_valence_band_eV": 0.86, "below_conduction_band_eV": 1.36}, {"charges": "+1/0", "above_valence_band_eV": 1.31, "below_conduction_band_eV": 0.91}, {"charges": "0/-1", "above_valence_band_eV": 1.79, "below_conduction_band_eV": 0.43}], "formation_energy_with_fermi_level_at_valence_band_top_eV": {"+5": 4.49, "+4": 4.03, "+3": 3.68, "+2": 3.81, "+1": 4.67, "0": 5.98, "-1": 7.78}, "formation_energy_with_fermi_level_in_mid_gap_eV": 5.78, "growth_for_these_energies": {"favours_the_defect": "most", "chemical_potentials_from_elements_at_0_K_eV": {"Ga": 0.0, "C": -0.59}, "in_equilibrium_with": ["elemental Ga", "elemental Si"]}, "unpaired_electrons": {"+3": null, "+2": null, "+1": null, "0": 1, "-1": 0}, "capture_of_a_carrier": {"charge_before": -1, "captures": "hole", "zero_phonon_line_eV": 1.8, "relaxation_energy_eV": 0.33, "mean_phonon_energy_meV": 78, "huang_rhys_factor": 4.2, "classical_barrier_to_nonradiative_capture_eV": 1.63, "emission_peak_if_radiative_eV": 1.47, "emission_width_at_300_K_eV": 0.4}}, "bader_charges": {"method": "Bader's partition of r²SCAN's density in our DFT code, on VASP's structures and spins, in units of e. They are usually much smaller than formal charges.", "doubt": "For this defect, or for many in silicon, our DFT code warned of the partition, or left some electrons in basins without a nucleus. So all these charges may be far off.", "by_the_cell's_charge": {"+3": {"guest": -0.24, "atom_that_it_replaces": -2.89, "nearest_neighbours": [{"element": "Si", "count": 4, "mean_charge": 2.52, "in_the_perfect_crystal": 2.89}]}, "+2": {"guest": -0.4, "atom_that_it_replaces": -2.89, "nearest_neighbours": [{"element": "Si", "count": 4, "mean_charge": 2.46, "in_the_perfect_crystal": 2.89}]}, "+1": {"guest": -0.7, "atom_that_it_replaces": -2.89, "nearest_neighbours": [{"element": "Si", "count": 4, "mean_charge": 2.42, "in_the_perfect_crystal": 2.89}]}, "0": {"guest": -0.71, "atom_that_it_replaces": -2.89, "nearest_neighbours": [{"element": "Si", "count": 4, "mean_charge": 2.3, "in_the_perfect_crystal": 2.89}]}, "−1": {"guest": -0.73, "atom_that_it_replaces": -2.89, "nearest_neighbours": [{"element": "Si", "count": 4, "mean_charge": 2.2, "in_the_perfect_crystal": 2.89}]}}}, "second_code": {"method": "Our DFT code repeated the stable states in r²SCAN as single points on VASP's structures and spins, with its own PAW files and its own energies of the elements. It then searched each for a lower electronic state, with the spin free and the atoms held. The structures, the band edges, any change in a larger supercell and any hydrogen-like estimate are taken from the first calculation, so those aren't checked.", "levels_above_valence_band": {"(+3/+2)": {"VASP_eV": 0.13, "dft_eV": 0.15, "difference_as_percent_of_the_gap": 1.0}, "(+2/+1)": {"VASP_eV": 0.86, "dft_eV": 0.87, "difference_as_percent_of_the_gap": 0.4}, "(+1/0)": {"VASP_eV": 1.31, "dft_eV": 1.31, "difference_as_percent_of_the_gap": 0.0}, "(0/−1)": {"VASP_eV": 1.79, "dft_eV": 1.78, "difference_as_percent_of_the_gap": -0.6}}, "formation_energy_from_the_elements_in_mid_gap": {"VASP_eV": 6.4, "dft_eV": 6.37, "difference_as_percent": -0.5}, "search_by_charge": {"+3": "It found no state more than 0.05 eV lower.", "+2": "It found no state more than 0.05 eV lower.", "+1": "It found no state more than 0.05 eV lower.", "0": "It found no state more than 0.05 eV lower.", "−1": "It found no state more than 0.05 eV lower."}}, "g0w0": {"method": "Our DFT code ran G₀W₀ from r²SCAN, without spin–orbit coupling, on the host's own cell, with a k-mesh of 6×6×6, and on the defect's closed shells, with the supercell's 72 sites and one k-point. A closed shell's quasiparticle gives the level with the atoms held, and our own code corrects that for the cell's size, taking its charge as a point. VASP's energy of the relaxation that follows is added where an electron leaves, and subtracted where one arrives. A level that takes several electrons at once is the mean of its steps. These levels weren't converged in the cell's size or checked against measurements, and a d or f level can depend strongly on the functional from which G₀W₀ starts.", "host's_gap_eV": 2.59, "levels": {"(0/−1)": {"r²SCAN's_level_as_percent_of_HSE06's_gap": 81, "G₀W₀'s_level_above_its_valence_band_eV": 1.81, "as_percent_of_its_gap": 70, "steps": [{"from_charge": -1, "to_charge": 0, "G₀W₀'s_level_with_the_atoms_held_eV": 1.54, "r²SCAN's_relaxation_energy_eV": 0.33, "change_in_a_larger_supercell_eV": -0.06}]}}}}, "HSE06": {"method": {"name": "HSE06 supercell at one k-point, with the atoms relaxed from where r²SCAN left them after a search in PBEsol, and corrected for its size, with r²SCAN's changes of energy in a larger supercell of 144 atoms", "program": "Our DFT code, after the semilocal runs in VASP 6.6.1, with our own scripts for the search, the relaxations and the size correction", "known_error": "As it's run here, 22 levels of single acceptors were 0.12 eV from measured ones on average, or 29% of their mean depth. It gave no value for 2 more, which may be the harder ones. The tests of the method as it's run here weren't blind: the calculation, and our rules for which values count, were refined after results on those cases had been seen, though nothing was fitted to them."}, "values": {"host_band_gap_eV": 2.23, "stable_charges": [3, 2, 1, 0, -1], "transition_levels": [{"charges": "+3/+2", "above_valence_band_eV": 0.01, "below_conduction_band_eV": 2.22}, {"charges": "+2/+1", "above_valence_band_eV": 0.76, "below_conduction_band_eV": 1.46}, {"charges": "+1/0", "above_valence_band_eV": 1.18, "below_conduction_band_eV": 1.05}, {"charges": "0/-1", "above_valence_band_eV": 1.65, "below_conduction_band_eV": 0.58}]}}, "DD-RSH-CAM": {"method": {"name": "DD-RSH-CAM supercell at one k-point, with the atoms relaxed from where r²SCAN left them after a search in PBEsol, and corrected for its size, with r²SCAN's changes of energy in a larger supercell of 144 atoms", "program": "Our DFT code, after the semilocal runs in VASP 6.6.1, with our own scripts for the search, the relaxations and the size correction", "known_error": "As it's run here, 20 levels of single acceptors were 0.53 eV from measured ones on average, or 122% of their mean depth, and mostly too deep. We count that as a miss. It gave no value for 4 more, which may be the harder ones. The tests of the method as it's run here weren't blind: the calculation, and our rules for which values count, were refined after results on those cases had been seen, though nothing was fitted to them."}, "values": {"host_band_gap_eV": 2.44, "stable_charges": [3, 2, 1, 0, -1], "transition_levels": [{"charges": "+3/+2", "above_valence_band_eV": 0.2, "below_conduction_band_eV": 2.24}, {"charges": "+2/+1", "above_valence_band_eV": 0.96, "below_conduction_band_eV": 1.49}, {"charges": "+1/0", "above_valence_band_eV": 1.37, "below_conduction_band_eV": 1.07}, {"charges": "0/-1", "above_valence_band_eV": 1.84, "below_conduction_band_eV": 0.61}], "capture_of_a_carrier": {"charge_before": -1, "captures": "hole", "zero_phonon_line_eV": 1.84, "relaxation_energy_eV": 0.37, "mean_phonon_energy_meV": 79, "huang_rhys_factor": 4.6, "classical_barrier_to_nonradiative_capture_eV": 1.48, "emission_peak_if_radiative_eV": 1.47, "emission_width_at_300_K_eV": 0.42}}}}, "formation_energy_from_the_elements_in_mid_gap": {"about": "The guest comes from its element at 0 K, and any atom that it replaces returns to its own, so no compound limits their chemical potentials. The Fermi level is in the middle of HSE06's gap, and each method has its own lowest charge there. The elements have r²SCAN's structures and magnetic orders in each method, but for weak moments and moves worth under 0.05 eV, and any change that r²SCAN found in a larger supercell is added in each. Unless it's noted otherwise, the r²SCAN and rev-vdW-DF2 values are VASP's, shifted by our DFT code's difference from it on single points in r²SCAN. The HSE06 value comes from the same code and supercells as its levels, with no dispersion forces. The rev-vdW-DF2 value comes from single points in VASP on r²SCAN's structures and spins, at each charge within 0.5 eV of the lowest in r²SCAN. HSE06's and rev-vdW-DF2's formation energies haven't been checked against measurements.", "r²SCAN": {"program": "VASP, shifted towards our DFT code", "charge": 1, "energy_eV": 6.37}, "HSE06": {"program": "our DFT code", "charge": 1, "energy_eV": 6.59, "by_charge_with_fermi_level_at_valence_band_top_eV": {"+3": 4.71, "+2": 4.72, "+1": 5.48, "0": 6.66, "−1": 8.3}}, "rev-vdW-DF2": {"program": "VASP, shifted towards our DFT code", "charge": 1, "energy_eV": 6.26}, "agreement": {"on_the_sign": "they agree", "spread_eV": 0.33, "spread_as_percent_of_the_mean_size": 5}}, "explaining_quantities": {"about": "These are for the first supercell, and the charges that came out stable, except those whose energy is only an estimate. Each functional relaxes from the last one's structure, and stops once it's predicted to gain under 8 meV more (16 in r²SCAN, after its first step), so distances may be a few hundredths of an Å off its own minimum, or still the last one's. One k-point can split bonds that should be equal, by as much as 6% for a soft centre in a narrow gap, and so a splitting of that size doesn't show a real distortion. A guest's move off its site may be false too. Orbitals are Kohn–Sham ones at the supercell's one k-point, which misses the band edges, and count from that functional's own valence-band top with no correction for the cell's charge, so they aren't transition levels. The nearest atoms needn't all be bonded.", "host_band_edges_on_r²SCAN's_structure_with_the_mean_potentials_aligned": {"r²SCAN": {"valence_band_top_eV": 0.0, "conduction_band_bottom_eV": 1.72}, "HSE06": {"valence_band_top_eV": -0.49, "conduction_band_bottom_eV": 1.74}}, "host_static_permittivity_in_r²SCAN_principal_values": [9.9, 9.9, 9.9], "r²SCAN": {"moments_and_shares": "within VASP's atomic spheres", "nearest_atoms_of_the_replaced_atom_Å": {"Si": [1.89, 1.89, 1.89, 1.89]}, "by_charge": {"+3": {"is_settled": false, "nearest_atoms_Å": {"Si": [2.24, 2.25, 2.26, 2.38]}, "guest_off_its_site_Å": 0.1, "largest_move_of_a_host_atom_Å": 0.4, "the_cell's_moment_μB": 2, "moment_on_the_guest_μB": 0.45, "highest_filled_orbital": {"eV": 0.19, "percent_on_the_guest": 28}, "lowest_empty_orbital": {"eV": 0.76, "percent_on_the_guest": 30}}, "+2": {"is_settled": false, "nearest_atoms_Å": {"Si": [2.24, 2.24, 2.25, 2.25]}, "guest_off_its_site_Å": 0.0, "largest_move_of_a_host_atom_Å": 0.36, "the_cell's_moment_μB": 3, "moment_on_the_guest_μB": 0.66, "highest_filled_orbital": {"eV": 0.29, "percent_on_the_guest": 26}, "lowest_empty_orbital": {"eV": 1.01, "percent_on_the_guest": 33}}, "+1": {"is_settled": false, "nearest_atoms_Å": {"Si": [2.18, 2.18, 2.23, 2.24]}, "guest_off_its_site_Å": 0.05, "largest_move_of_a_host_atom_Å": 0.32, "the_cell's_moment_μB": 2, "moment_on_the_guest_μB": 0.44, "highest_filled_orbital": {"eV": 0.61, "percent_on_the_guest": 33}, "lowest_empty_orbital": {"eV": 1.19, "percent_on_the_guest": 33}}, "0": {"nearest_atoms_Å": {"Si": [2.15, 2.16, 2.17, 2.21]}, "guest_off_its_site_Å": 0.06, "largest_move_of_a_host_atom_Å": 0.3, "the_cell's_moment_μB": 1, "moment_on_the_guest_μB": 0.22, "highest_filled_orbital": {"eV": 0.84, "percent_on_the_guest": 32}, "lowest_empty_orbital": {"eV": 1.39, "percent_on_the_guest": 33}}, "-1": {"nearest_atoms_Å": {"Si": [2.14, 2.14, 2.14, 2.14]}, "guest_off_its_site_Å": 0.0, "largest_move_of_a_host_atom_Å": 0.26, "the_cell's_moment_μB": 0, "highest_filled_orbital": {"eV": 1.05, "percent_on_the_guest": 33}, "lowest_empty_orbital": {"eV": 2.48, "percent_on_the_guest": 7}}}}, "HSE06": {"moments_and_shares": "Hirshfeld's and Voronoi's, in our DFT code", "nearest_atoms_of_the_replaced_atom_Å": {"Si": [1.89, 1.89, 1.89, 1.89]}, "by_charge": {"+3": {"nearest_atoms_Å": {"Si": [2.26, 2.27, 2.27, 2.45]}, "guest_off_its_site_Å": 0.13, "largest_move_of_a_host_atom_Å": 0.43, "the_cell's_moment_μB": 2, "moment_on_the_guest_μB": 0.5, "highest_filled_orbital": {"eV": 0.27, "percent_on_the_guest": 20}, "lowest_empty_orbital": {"eV": 1.46, "percent_on_the_guest": 22}}, "+2": {"nearest_atoms_Å": {"Si": [2.26, 2.26, 2.26, 2.26]}, "guest_off_its_site_Å": 0.0, "largest_move_of_a_host_atom_Å": 0.38, "the_cell's_moment_μB": 3, "moment_on_the_guest_μB": 0.74, "highest_filled_orbital": {"eV": 0.36, "percent_on_the_guest": 18}, "lowest_empty_orbital": {"eV": 1.62, "percent_on_the_guest": 22}}, "+1": {"nearest_atoms_Å": {"Si": [2.18, 2.18, 2.25, 2.26]}, "guest_off_its_site_Å": 0.06, "largest_move_of_a_host_atom_Å": 0.34, "the_cell's_moment_μB": 2, "moment_on_the_guest_μB": 0.49, "highest_filled_orbital": {"eV": 0.73, "percent_on_the_guest": 23}, "lowest_empty_orbital": {"eV": 1.8, "percent_on_the_guest": 24}}, "0": {"nearest_atoms_Å": {"Si": [2.16, 2.17, 2.18, 2.25]}, "guest_off_its_site_Å": 0.07, "largest_move_of_a_host_atom_Å": 0.32, "the_cell's_moment_μB": 1, "moment_on_the_guest_μB": 0.24, "highest_filled_orbital": {"eV": 0.92, "percent_on_the_guest": 22}, "lowest_empty_orbital": {"eV": 2.04, "percent_on_the_guest": 22}}, "-1": {"nearest_atoms_Å": {"Si": [2.15, 2.16, 2.16, 2.16]}, "guest_off_its_site_Å": 0.0, "largest_move_of_a_host_atom_Å": 0.27, "the_cell's_moment_μB": 0, "highest_filled_orbital": {"eV": 1.13, "percent_on_the_guest": 22}, "lowest_empty_orbital": {"eV": 3.0, "percent_on_the_guest": 2}}}}, "DD-RSH-CAM": {"moments_and_shares": "Hirshfeld's and Voronoi's, in our DFT code", "nearest_atoms_of_the_replaced_atom_Å": {"Si": [1.89, 1.89, 1.89, 1.89]}, "by_charge": {"+3": {"nearest_atoms_Å": {"Si": [2.26, 2.28, 2.28, 2.45]}, "guest_off_its_site_Å": 0.13, "largest_move_of_a_host_atom_Å": 0.44, "the_cell's_moment_μB": 2, "moment_on_the_guest_μB": 0.5, "highest_filled_orbital": {"eV": 0.32, "percent_on_the_guest": 20}, "lowest_empty_orbital": {"eV": 1.78, "percent_on_the_guest": 22}}, "+2": {"nearest_atoms_Å": {"Si": [2.27, 2.27, 2.27, 2.27]}, "guest_off_its_site_Å": 0.0, "largest_move_of_a_host_atom_Å": 0.38, "the_cell's_moment_μB": 3, "moment_on_the_guest_μB": 0.73, "highest_filled_orbital": {"eV": 0.4, "percent_on_the_guest": 19}, "lowest_empty_orbital": {"eV": 1.94, "percent_on_the_guest": 21}}, "+1": {"nearest_atoms_Å": {"Si": [2.19, 2.19, 2.26, 2.27]}, "guest_off_its_site_Å": 0.06, "largest_move_of_a_host_atom_Å": 0.35, "the_cell's_moment_μB": 2, "moment_on_the_guest_μB": 0.49, "highest_filled_orbital": {"eV": 0.8, "percent_on_the_guest": 22}, "lowest_empty_orbital": {"eV": 2.13, "percent_on_the_guest": 23}}, "0": {"nearest_atoms_Å": {"Si": [2.16, 2.17, 2.18, 2.25]}, "guest_off_its_site_Å": 0.07, "largest_move_of_a_host_atom_Å": 0.32, "the_cell's_moment_μB": 1, "moment_on_the_guest_μB": 0.24, "highest_filled_orbital": {"eV": 0.95, "percent_on_the_guest": 22}, "lowest_empty_orbital": {"eV": 2.31, "percent_on_the_guest": 22}}, "-1": {"nearest_atoms_Å": {"Si": [2.16, 2.16, 2.16, 2.16]}, "guest_off_its_site_Å": 0.0, "largest_move_of_a_host_atom_Å": 0.28, "the_cell's_moment_μB": 0, "highest_filled_orbital": {"eV": 1.16, "percent_on_the_guest": 22}, "lowest_empty_orbital": {"eV": 3.24, "percent_on_the_guest": 2}}}}}, "structure": {"host": {"relaxed_in": "r²SCAN", "relaxed_by": "our DFT code", "cell": {"a": 4.357}, "sites": [["Si", "4a", 0, 0, 0], ["C", "4c", 0.25, 0.25, 0.25]], "starting_structure": "a measured one from the Crystallography Open Database"}, "defect_in_r²SCAN": {"supercell_vectors_Å": [[0.0, -4.357, 8.713], [8.713, 0.0, 4.357], [-4.357, 8.713, 0.0]], "the_16_nearest_atoms_from_the_guest_by_charge_Å": {"+3, not settled": [["Si", 1.24, -1.4, 1.24], ["Si", 1.24, 1.25, -1.41], ["Si", -1.42, 1.25, 1.23], ["Si", -1.39, -1.36, -1.38], ["C", -0.05, 2.15, 2.13], ["C", 2.14, 2.14, -0.06], ["C", 2.15, -0.05, 2.14], ["C", -0.08, -2.28, 2.17], ["C", 2.17, -2.29, -0.07], ["C", 2.17, -0.06, -2.29], ["C", -2.3, -0.05, 2.17], ["C", -0.08, 2.18, -2.3], ["C", -0.05, -2.24, -2.24], ["C", -2.3, 2.18, -0.07], ["C", -2.25, -2.23, -0.04], ["C", -2.26, -0.03, -2.26]], "+2, not settled": [["Si", -1.3, -1.29, -1.3], ["Si", 1.3, -1.29, 1.3], ["Si", -1.29, 1.3, 1.29], ["Si", 1.29, 1.3, -1.3], ["C", -2.22, -2.21, 0.01], ["C", 2.21, 0.0, -2.22], ["C", -2.21, 0.0, 2.22], ["C", 0.0, -2.22, -2.22], ["C", -0.01, -2.22, 2.22], ["C", 2.22, -2.22, -0.01], ["C", 0.01, 2.23, 2.22], ["C", 2.22, 0.01, 2.22], ["C", 2.22, 2.22, 0.01], ["C", -2.22, 2.23, -0.01], ["C", -2.23, 0.01, -2.22], ["C", -0.01, 2.23, -2.23]], "+1, not settled": [["Si", -1.3, 1.18, 1.28], ["Si", 1.3, 1.18, -1.29], ["Si", -1.28, -1.32, -1.27], ["Si", 1.28, -1.33, 1.27], ["C", 0.0, 2.17, 2.22], ["C", 0.0, 2.17, -2.23], ["C", 2.23, 2.17, 0.0], ["C", -2.24, 2.18, 0.0], ["C", 2.22, -0.04, 2.21], ["C", -2.23, -0.04, -2.22], ["C", 0.0, -2.27, -2.21], ["C", -0.01, -2.27, 2.22], ["C", -2.23, -2.27, 0.01], ["C", 2.22, -2.28, -0.01], ["C", 2.26, -0.06, -2.26], ["C", -2.26, -0.06, 2.26]], "0": [["Si", 1.22, -1.28, 1.23], ["Si", 1.2, 1.21, -1.33], ["Si", -1.33, 1.21, 1.2], ["Si", -1.31, -1.23, -1.29], ["C", -0.04, 2.2, 2.18], ["C", 2.19, 2.19, -0.04], ["C", 2.21, -0.02, 2.21], ["C", -0.05, -2.23, -2.23], ["C", -2.26, -2.22, -0.02], ["C", 2.21, -2.27, -0.03], ["C", -0.04, -2.26, 2.22], ["C", 2.21, -0.03, -2.29], ["C", -2.29, -0.02, 2.22], ["C", -0.04, 2.23, -2.29], ["C", -2.29, 2.23, -0.04], ["C", -2.28, 0.0, -2.27]], "-1": [["Si", -1.24, -1.23, -1.23], ["Si", -1.23, 1.24, 1.23], ["Si", 1.23, 1.24, -1.24], ["Si", 1.23, -1.24, 1.24], ["C", 2.23, 0.0, -2.24], ["C", -2.23, 0.01, 2.24], ["C", -2.24, -2.24, 0.0], ["C", 2.25, 2.24, -0.01], ["C", -0.01, -2.25, -2.24], ["C", 0.0, 2.25, 2.24], ["C", 2.25, 0.0, 2.24], ["C", 2.24, -2.25, 0.0], ["C", 0.0, -2.24, 2.25], ["C", -2.24, 2.25, 0.0], ["C", 0.0, 2.25, -2.25], ["C", -2.25, 0.0, -2.25]]}}}, "notes": {"on all the methods": ["Charges from +5 to −1 were calculated, in a supercell of 72 atoms whose images lie 9.7 Å apart. There, at one mean-value k-point, away from Γ, VASP relaxed 58 defect structures with PBEsol, and then, with r²SCAN, the best at each charge that the defect held. A relaxation stops, often at its first step in the second functional, once it is predicted to gain under 4 meV more in the first or 8 meV in the second (16 after its first step), and that gain is counted. One that runs out of steps may have up to 50 meV left. The size correction (after Kumagai and Oba) uses a static permittivity of 9.9. Of the structures in PBEsol, 32 began from random distortions, at charges of +4, +3, +2, +1, 0 and −1. Where PBEsol left other forms near the best there, the lowest few were relaxed in r²SCAN too. Last, three in PBEsol began from the best structure of a nearby charge. That stage found no clearly lower state that is counted.", "Only the nearest neighbours are listed, so longer bonds may be left out.", "Every value leaves out spin–orbit coupling, which in r²SCAN hardly changes the host's gap.", "The host was relaxed with its symmetry kept. On a coarser k-mesh that both codes took, VASP's gap with the supercell's PAW files differs from our DFT code's in HSE06 by +0.004 eV (+0.2%), and in DD-RSH-CAM by +0.025 eV (+1.0%).", "DD-RSH-CAM's share of exact exchange comes from the electronic permittivity in r²SCAN, and wasn't made self-consistent. Fitted to the screening in the random-phase approximation on r²SCAN's bands, its inverse range is 1.45 Å⁻¹.", "The search can still miss a lower structure. In 91 settled defects of a random sample, twelve further random starting structures at each charge that they held lowered the least energy at some Fermi level by over 0.1 eV in 11, in r²SCAN's first supercell. The median of those falls was 0.4 eV (17% of the gap), and the largest 1.9 eV. Counting unstable charges too, 27 of 424 states fell by over 0.1 eV. This record's values include no such further random structures.", "To scale any error here, 0.1 eV is 4.5% of this crystal's gap in HSE06. The tests and other runs of ours that the methods' notes cite mostly used earlier builds of the programs."], "on r²SCAN": ["Aligned by the mean electrostatic potential, HSE06's valence-band top lies 0.49 eV below r²SCAN's, and its conduction-band bottom 0.01 eV above r²SCAN's, whose gap is 1.72 eV with the supercell's settings. Unless it is said below, a deep level stays put while those edges move, so its depth changes by that edge's shift.", "With r²SCAN, VASP also relaxed the states that are stable or nearly so in a larger supercell, of 144 atoms whose images lie 12.7 Å apart, and corrected them likewise. That changed their energies by −0.16 eV at +3, −0.16 eV at +2, −0.04 eV at +1, −0.01 eV at 0 and −0.07 eV at −1. The results include those changes, while the structures and the relaxation that follows a capture are the first cell's. Any other charge takes the change of the nearest one that was repeated. Counting from the valence-band top, the first cell alone gave (+3/+2) at 0.13 eV; (+2/+1) at 0.74 eV; (+1/0) at 1.28 eV; (0/−1) at 1.86 eV. A still larger cell might move (+2/+1) by up to as much again, either way.", "At a charge of −1, it has 4 Si at 2.14 Å, where C had 4 Si at 1.89 Å. At a charge of 0, with one unpaired electron and 51% of the atoms' spin on one Ga and one Si, it has 4 Si at 2.15 to 2.21 Å, where C had 4 Si at 1.89 Å. At a charge of +1, with two unpaired electrons and 35% of the atoms' spin on one Ga, it has 4 Si at 2.18 to 2.24 Å, where C had 4 Si at 1.89 Å. At a charge of +2, with three unpaired electrons and 35% of the atoms' spin on one Ga, it has 4 Si at 2.24 Å, where C had 4 Si at 1.89 Å. At a charge of +3, with two unpaired electrons and 36% of the atoms' spin on one Ga, it has 4 Si at 2.24 to 2.38 Å, where C had 4 Si at 1.89 Å.", "At a charge of −1 the defect can capture a hole from the valence-band top, which frees 1.80 eV. The atoms then move, by 0.9 amu^½ Å in mass-weighted distance, and give 0.33 eV to phonons, so the emission peaks at 1.47 eV. Of that relaxation, 0.11 eV is the correction for the cell's size, mostly for the ions' polarisation beyond it. The motion and its forces are only those within the cell. By the forces that set off that motion, the phonons' mean energy is 78 meV, and so the Huang–Rhys factor is 4.2. That makes the band 0.38 eV wide at half its height in the cold, and 0.40 eV at 300 K. The two states' parabolas cross 1.6 eV up, which is the classical barrier to capture without light. Any error in HSE06's gap passes into these energies. Stiff modes rule the phonons' mean energy, so the Huang–Rhys factor is a lower bound. In our tests of an earlier version of this method in GaN, emission peaks were 0.15 to 0.9 eV too low, or 4 to 26% of its gap.", "The spin isn't settled, since in the first supercell, with no unpaired electrons the charge of +3 lies only about 0.12 eV higher than with two; and with one unpaired electron the charge of +2 lies only about 0.12 eV higher than with three; and with no unpaired electrons the charge of +1 lies only about 0.12 eV higher than with two. That near the valence-band top, and at so high a charge, (+3/+2) may not lie in the gap at all, given the error of the correction for the cell's size.", "The supercell's shape and volume were held, and the strain around this Ga reaches its images, so the formation energies may be too high or too low.", "At a charge of +5 and +4, where it isn't stable, the last carriers may be the band's own, which only so small a cell holds near the defect. The size correction reaches 5.4 eV in the first supercell, so the energy at a charge of +5, +4 and +3 is less sure. The level (+3/+2) lies inside r²SCAN's own valence band, and would leave the gap if it moved with that edge to HSE06's.", "The chemical potentials rest on energies at 0 K in r²SCAN, by our DFT code, of the elements, the host and any competing phases, each relaxed within its symmetry and searched for lower magnetic states in small cells. Those phases were picked from lists of known and predicted crystals by earlier calculations and learned potentials' estimates, so one may have been missed. Unmeasured cells that seem to be only the host with a little of the guest weren't counted."], "on HSE06": ["Our DFT code then relaxed the perfect cell and ten of the defect's structures in HSE06, on the same lattice. The perfect cell's atoms hardly moved. The valence-band top is the perfect cell's highest level, moved by HSE06's step from its k-point to the true top, and the gap of 2.2 eV is HSE06's by our DFT code.", "At each structure's end our DFT code searched for a lower electronic state, with the net spin free. The atoms were held in that search, so it can miss a state that is lower only once they have moved. For the states that count it found none more than 0.03 eV lower.", "With r²SCAN, VASP also relaxed the states that are stable or nearly so in a larger supercell, of 144 atoms whose images lie 12.7 Å apart, and corrected them likewise. That changed their energies by −0.16 eV at +3, −0.16 eV at +2, −0.04 eV at +1, −0.01 eV at 0 and −0.07 eV at −1. HSE06 wasn't run in that cell, and its energies at those charges are given the same changes. A still larger cell might move a level by up to as much again, either way. Any other charge takes the change of the nearest one that was repeated.", "Counting from the valence-band top, the study from r²SCAN's energies, in the same gap, has (+3/+2) at 0.13 eV; (+2/+1) at 0.86 eV; (+1/0) at 1.31 eV; (0/−1) at 1.80 eV.", "At a charge of −1, it has 4 Si at 2.16 Å, where C had 4 Si at 1.89 Å. At a charge of 0, with one unpaired electron and 44% of the atoms' spin on one Ga and one Si, it has 4 Si at 2.16 to 2.25 Å, where C had 4 Si at 1.89 Å. At a charge of +1, with two unpaired electrons and 46% of the atoms' spin on one Ga and two Si, it has 4 Si at 2.18 to 2.26 Å, where C had 4 Si at 1.89 Å. At a charge of +2, with three unpaired electrons, it has 4 Si at 2.26 Å, where C had 4 Si at 1.89 Å. At a charge of +3, with two unpaired electrons, it has 4 Si at 2.26 to 2.45 Å, where C had 4 Si at 1.89 Å.", "At a charge of +5 it can rearrange, but the best such structure that was found misses being stable by 0.61 eV where it comes nearest: it has 3 C at 2.11 Å and 3 Si at 2.35 Å, where C had 4 Si at 1.89 Å (of which 1 Si is now 3.46 Å away), and lies 1.3 Å off the site.", "The defect's own relaxation in HSE06 gained 0.04 eV at +5, 0.08 eV at +4, 0.03 eV at +3, 0.01 eV at +2, 0.01 eV at +1, 0.01 eV at 0 and 0.00 eV at −1.", "The atoms then move, by 1.0 amu^½ Å in mass-weighted distance, and give 0.35 eV to phonons, so the emission peaks at 1.30 eV. Of that relaxation, 0.10 eV is the correction for the cell's size, mostly for the ions' polarisation beyond it. The motion and its forces are only those within the cell. By the forces that set off that motion, the phonons' mean energy is 80 meV, and so the Huang–Rhys factor is 4.3. That makes the band 0.39 eV wide at half its height in the cold, and 0.41 eV at 300 K. The two states' parabolas cross 1.2 eV up, which is the classical barrier to capture without light. Any error in HSE06's gap passes into these energies. Stiff modes rule the phonons' mean energy, so the Huang–Rhys factor is a lower bound. This hybrid's light, as it's calculated here, wasn't checked against measurement.", "That near the valence-band top, and at so high a charge, (+3/+2) may not lie in the gap at all, given the error of the correction for the cell's size."], "on DD-RSH-CAM": ["Our DFT code then relaxed the perfect cell and ten of the defect's structures in DD-RSH-CAM, on the same lattice. The perfect cell's atoms hardly moved. The valence-band top is the perfect cell's highest level, moved by DD-RSH-CAM's step from its k-point to the true top, and the gap of 2.4 eV is DD-RSH-CAM's by our DFT code. DD-RSH-CAM's share of exact exchange falls from 100% at short range to 15% at long range, which is the inverse of the crystal's electronic permittivity, and is half way between at 0.3 Å.", "At each structure's end our DFT code searched for a lower electronic state, with the net spin free. The atoms were held in that search, so it can miss a state that is lower only once they have moved. For the states that count it found none more than 0.03 eV lower.", "With r²SCAN, VASP also relaxed the states that are stable or nearly so in a larger supercell, of 144 atoms whose images lie 12.7 Å apart, and corrected them likewise. That changed their energies by −0.16 eV at +3, −0.16 eV at +2, −0.04 eV at +1, −0.01 eV at 0 and −0.07 eV at −1. DD-RSH-CAM wasn't run in that cell, and its energies at those charges are given the same changes. A still larger cell might move a level by up to as much again, either way. Any other charge takes the change of the nearest one that was repeated.", "As the Fermi level rises through the gap, the defect's charge goes from +3 to +2, then +1, then 0, then −1. (+3/+2) lies 0.20 eV above the valence-band top and 2.24 eV below the conduction-band bottom. (+2/+1) lies 0.96 eV above the valence-band top and 1.49 eV below the conduction-band bottom. (+1/0) lies 1.37 eV above the valence-band top and 1.07 eV below the conduction-band bottom. (0/−1) lies 1.84 eV above the valence-band top and 0.61 eV below the conduction-band bottom.", "Counting from the valence-band top, the study from r²SCAN's energies, in HSE06's gap of 2.2 eV, has (+3/+2) at 0.13 eV; (+2/+1) at 0.86 eV; (+1/0) at 1.31 eV; (0/−1) at 1.80 eV. That puts (+3/+2) 2.10 eV, (+2/+1) 1.36 eV, (+1/0) 0.91 eV and (0/−1) 0.43 eV below HSE06's conduction-band bottom.", "At a charge of −1, it has 4 Si at 2.16 Å, where C had 4 Si at 1.89 Å. At a charge of 0, with one unpaired electron and 44% of the atoms' spin on one Ga and one Si, it has 4 Si at 2.16 to 2.25 Å, where C had 4 Si at 1.89 Å. At a charge of +1, with two unpaired electrons and 46% of the atoms' spin on one Ga and two Si, it has 4 Si at 2.19 to 2.27 Å, where C had 4 Si at 1.89 Å. At a charge of +2, with three unpaired electrons, it has 4 Si at 2.27 Å, where C had 4 Si at 1.89 Å. At a charge of +3, with two unpaired electrons, it has 4 Si at 2.26 to 2.45 Å, where C had 4 Si at 1.89 Å.", "At a charge of +5 it can rearrange, but the best such structure that was found misses being stable by 0.23 eV where it comes nearest: it has 3 C at 2.12 Å and 3 Si at 2.36 Å, where C had 4 Si at 1.89 Å (of which 1 Si is now 3.45 Å away), and lies 1.3 Å off the site.", "The defect's own relaxation in DD-RSH-CAM gained 0.05 eV at +5, 0.10 eV at +4, 0.04 eV at +3, 0.02 eV at +2, 0.02 eV at +1, 0.02 eV at 0 and 0.02 eV at −1.", "At a charge of −1 the defect can capture a hole from the valence-band top, which frees 1.84 eV. The atoms then move, by 0.9 amu^½ Å in mass-weighted distance, and give 0.37 eV to phonons, so the emission peaks at 1.47 eV. Of that relaxation, 0.10 eV is the correction for the cell's size, mostly for the ions' polarisation beyond it. The motion and its forces are only those within the cell. By the forces that set off that motion, the phonons' mean energy is 79 meV, and so the Huang–Rhys factor is 4.6. That makes the band 0.40 eV wide at half its height in the cold, and 0.42 eV at 300 K. The two states' parabolas cross 1.5 eV up, which is the classical barrier to capture without light. Any error in DD-RSH-CAM's gap passes into these energies. Stiff modes rule the phonons' mean energy, so the Huang–Rhys factor is a lower bound. This hybrid's light, as it's calculated here, wasn't checked against measurement.", "That near the valence-band top, and at so high a charge, (+3/+2) may not lie in the gap at all, given the error of the correction for the cell's size."]}, "run_times": ["HSE06 single point, with a search for lower states, in our DFT code (72 atoms): 85 s on 8 vCPUs (AMD EPYC).", "HSE06 relaxation, with a search for lower states, in our DFT code (72 atoms): 34 s on 8 vCPUs (AMD EPYC).", "HSE06 band edges of the host in our DFT code (2 atoms): 5 s on 16 vCPUs (AMD EPYC).", "HSE06 relaxation, with a search for lower states, in our DFT code, 10 runs (72 atoms): 16 to 29 s each on one H200.", "DD-RSH-CAM single point, with a search for lower states, in our DFT code (72 atoms): 107 s on 8 vCPUs (AMD EPYC).", "DD-RSH-CAM relaxation, with a search for lower states, in our DFT code (72 atoms): 48 s on 8 vCPUs (AMD EPYC).", "DD-RSH-CAM band edges of the host in our DFT code (2 atoms): 7 s on 16 vCPUs (AMD EPYC).", "DD-RSH-CAM relaxation, with a search for lower states, in our DFT code, 10 runs (72 atoms): 20 to 35 s each on one H200.", "HSE06 single point, with a search for lower states, in our DFT code (72 atoms): 16 s on one H200.", "DD-RSH-CAM single point, with a search for lower states, in our DFT code (72 atoms): 29 s on one H200.", "HSE06 single point of a reference in our DFT code, 2 runs (4 atoms): 16 to 28 s each on 8 vCPUs (AMD EPYC).", "r²SCAN single point, with a search for lower states, in our DFT code, 6 runs (72 atoms): 23 to 108 s each on 8 vCPUs (AMD EPYC, Intel Xeon).", "r²SCAN single point of a reference in our DFT code, 2 runs (4 atoms): 4 s each on 8 vCPUs (AMD EPYC).", "G₀W₀ of the host in our DFT code (2 atoms): 5 s on 16 vCPUs (AMD EPYC).", "G₀W₀ of a doped supercell in our DFT code (72 atoms): 31 s on 16 vCPUs (Intel Xeon)."]}